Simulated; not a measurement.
{"formula": "Al0.923B0.077P", "space_group": "F-43m", "property": "random alloy", "of": {"alloy": "Al1-xBxP", "x": 0.077}, "method": {"name": "r²SCAN on a special quasirandom cell of 130 atoms, at 0 K and without the entropy of mixing; the gap is HSE06's without spin–orbit coupling, self-consistent on one k-point, plus what a dense mesh adds in the end members, and with degenerate band edges averaged", "program": "The DFT code, and icet 4.0 for the arrangement", "known_error": "In our tests on 14 alloys of tetrahedral semiconductors, the gap (with spin–orbit coupling, where that was calculated) was on average 0.2 eV narrower than the measured one (mostly at low temperature); and outside the nitrides the bowing was on average 0.1 eV off, and usually too small."}, "notes": ["A point with no name holds a band edge of an end member, and in the alloy may lie on a valley's slope.", "The gap with spin–orbit coupling is HSE06's, less the 0.02 eV that the coupling takes from the end members' gaps in r²SCAN, in proportion.", "In our tests two codes' mixing energies differed by up to 1.3 meV per atom, which here would be 0.04 eV in the interaction parameter.", "The distances are means over each shared site's 4 nearest atoms.", "Our list of phases has no other structure of this formula, so none was compared.", "Coordinates of k are in the reciprocal axes of the conventional cell."], "structure": {"cell": {"a": 5.408}, "sites": [[{"Al": 0.923, "B": 0.077}, "4a", 0, 0, 0], ["P", "4c", 0.25, 0.25, 0.25]], "relaxed_in": "r²SCAN", "starting_structure": "one between the relaxed AlP and BP, both begun in the structure of AlP, which is a measured one from the Crystallography Open Database"}, "values": {"band_gap_eV": 2.18, "band_gap_with_spin_orbit_eV": 2.16, "gap_type": "indirect", "valence_top_at": "Γ", "conduction_bottom_at": "X", "gaps_to_the_conduction_edge_at_other_points_eV": {"near k = (0.83, 0, 0)": 2.35}, "bowing_at_this_x_eV": 1.18, "end_members_gaps_in_this_structure_eV": {"AlP": 2.29, "BP": 1.96}, "mixing_energy_meV_per_atom": 51.7, "interaction_parameter_eV_per_shared_site": 1.457, "formation_energy_eV_per_atom": -0.674, "density_g_per_cm3": 2.38, "volume_Å3_per_atom": 19.77, "volume_above_vegards_law_percent": 0.1, "mean_nearest_neighbour_distances_Å": {"Al–P": 2.37, "B–P": 2.07}}, "ground_state": {"method": "r²SCAN", "program": "dft", "energy_above_hull_meV_per_atom": 52}, "notes_on_the_results": {"notes": ["The bowing is of the gap from Γ to X, which is 2.29 eV in AlP and 2.06 in BP.", "The structure is the supercell's average, in AlP's symmetry, and the atoms lie up to 0.37 Å from its sites. A learned potential took the relaxation's first steps, and DFT finished it.", "The formation energy is relative to fcc Al, α-rhombohedral B and black P (measured enthalpies usually start from red P or else from white P, which lies higher)."]}, "run_times": {"this_property": ["The learned potential PET-MAD, first guess at the structure, which DFT may not use, 2 runs (2 atoms): 9 to 13 s each on 4 vCPUs.", "r²SCAN single point, 6 runs (2 atoms): from 3 s (6×6×6 k-mesh, spin-polarised) to 10 s (520 k-points) on 4 vCPUs, summing to 33 s.", "r²SCAN relaxation, 2 runs (2 atoms): 3 s (6×6×6 k-mesh, 4 steps) and 5 s (7×7×7 k-mesh, 5 steps) on 4 vCPUs.", "r²SCAN relaxation (130 atoms, 2×2×2 k-mesh, 4 steps): 69 s on 16 vCPUs (AMD EPYC).", "r²SCAN single point with band energies, 8 runs (2 atoms): from 3 s (6×6×6 k-mesh, bands at 27 k-points) to 5 s (7×7×7 k-mesh, bands at 13 k-points) on 4 vCPUs, summing to 30 s.", "r²SCAN single point with band energies (130 atoms, 1 k-point, bands at 7 k-points): 40 s on 16 vCPUs (AMD EPYC).", "The learned potential PET-MAD, relaxations of the shaken end members, with the choice of their supercell (130 atoms): 48 s on 4 vCPUs (Intel Xeon).", "HSE06 single point with band energies, 4 runs (2 atoms, bands at 4 k-points): from 5 s (6×6×6 k-mesh) to 10 s (65 k-points) on 16 vCPUs (AMD EPYC), summing to 25 s.", "icet and the learned potential PET-MAD, search for a special quasirandom structure, and its relaxation to start DFT from (130 atoms): 31 s on 4 vCPUs (Intel Xeon).", "r²SCAN+SOC single point with band energies, 2 runs (2 atoms, 65 k-points, bands at 4 k-points): 5 to 6 s each on 4 vCPUs (AMD EPYC).", "HSE06 single point with unfolded bands (130 atoms, 1 k-point, bands at 3 k-points): 16 min on 16 vCPUs (AMD EPYC).", "Together these used 5.2 vCPU-hours.", "Its runs, timed or not, include those on its pure end members."]}}